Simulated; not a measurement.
{"formula": "Sc3CoGa5", "space_group": "P-62m", "property": "dilute substitutional solute", "of": {"solute": "Si"}, "method": {"name": "r²SCAN supercell, relaxed in a fixed cell and corrected for its strain", "program": "dft", "known_error": "In pure non-magnetic metals, plain r²SCAN missed 22 measured heats of solution by 0.13 eV on average and up to 0.5, 32 changes of volume by 0.6 Å³ and up to 3.8, with transition metals' the worst, and 18 bindings with a vacancy by 0.07 eV and up to 0.2, and all three heats at saturation were 0.3 to 0.7 eV too high; no compound was checked."}, "notes": ["One atom of Si took the place of one of Ga or Co or Sc in a supercell of 54 atoms that repeats every 10.4 Å, and the atoms were relaxed in the fixed cell. Each of four unlike sites was calculated.", "An element's sites are numbered in the order in which the structure lists them."], "caution": "The crystal's structure or ground state is in some doubt; see the notes after the results.", "values": {"replaces": "Ga", "site": ["Ga", "2d", "1/3", "2/3", 0.5], "heat_of_solution_from_its_element_eV": -1.06, "chemical_potential_of_the_replaced_atom_for_that_heat_from_its_element_eV": -0.79, "heat_of_solution_at_saturation_eV": -0.02, "change_of_volume_Å3_per_solute_atom": -2.3}, "structure": {"cell": {"a": 6.574, "c": 4.014}, "sites": [["Sc", "3f", 0.403, 0, 0], ["Co", "1a", 0, 0, 0], ["Ga", "2d", "1/3", "2/3", 0.5], ["Ga", "3g", 0.7636, 0, 0.5]], "relaxed_in": "r²SCAN", "starting_structure": "a guess, made by putting other elements into another crystal's structure, and relaxing or resizing it with learned potentials"}, "ground_state": {"method": "r²SCAN", "program": "dft", "energy_above_hull_meV_per_atom": 0, "magnetic_order": "none"}, "notes_on_the_results": {"notes": ["Its heat of solution on Ga1 is −1.06 eV, counted from Si (space group Fd-3m), so dissolving it gives off heat. That is for the growth of the host that favours the solute most, with a chemical potential, counted from the element at 0 K, of −0.79 eV for Ga, in equilibrium with solid ScGa from the Materials Project and solid Sc₂Co₃Ga from OQMD. The heat would be −1.02 eV on Ga2, −0.29 eV on Co and 1.40 eV on Sc, in the growth that favours each. So those differences needn't be site preferences. The Si prefers the site of Ga1 to that of Co by 1.20 eV where the host is grown poorest in Ga, the site of Ga1 to that of Co by 0.55 eV where it is poorest in Co, and the site of Ga1 to that of Co by 0.36 eV where it is poorest in Sc. At saturation the heat on Ga1 is −0.02 eV, with chemical potentials, counted from the elements at 0 K, of −0.63 eV for Si and −0.37 eV for Ga, in equilibrium with solid ScGa₂ from the Materials Project, solid ScCo₂Si₂ from the Materials Project and solid Sc₃CoSi₃ (structure by analogy). That heat depends on how stable solid Sc₃CoSi₃ really is, for which only a predicted structure was used. With little or no cost even then, it may dissolve far beyond the dilute limit, or form a compound that isn't listed.", "With the Si on Ga1, relaxing moves the nearest atoms: 3 Ga by under 0.01 Å; 6 Sc by 0.01 Å inwards. The Si stays on the site, and as nearest neighbours has 3 Ga at 2.57 Å and 6 Sc at 2.82 Å. By the cell's stress and the host's bulk modulus, each atom of Si would shrink the crystal by 2.3 Å³, or 14% of a mean atom's volume. This state has no moments, and no run started with one on the solute.", "On Ga2 the Si would change the volume by −3.4 Å³, and has 2 Co at 2.40 Å and 4 Ga at 2.57 to 2.66 Å. On Co it would change the volume by +8.4 Å³, and has 6 Ga at 2.69 Å and 3 Sc at 2.79 Å. On Sc it would change the volume by −3.7 Å³, and has 1 Co at 2.23 Å, 10 Ga at 2.83 to 3.44 Å and 2 Sc at 3.32 Å.", "No site between the atoms was calculated. Each cell was relaxed again after the Si had been pushed 0.3 Å off its place, so that no symmetry could hold it. That gained no more than 0.02 eV. A lower form may still have been missed. Zero-point motion and the entropy of vibrations are left out.", "The remaining notes are on the crystal's structure and ground state.", "Learned potentials relaxed some other structures of this formula and put them higher, and DFT didn't calculate them, so one may still be lower."]}, "run_times": {"this_property": ["Choice of a supercell: 4 s on 16 vCPUs (AMD EPYC).", "r²SCAN single point, 11 runs: from 19 s (9 atoms, 1,050 k-points) to 4.1 min (54 atoms, 175 k-points) on 16 vCPUs, summing to 19 min.", "r²SCAN relaxation in a fixed cell, 12 runs (54 atoms, 3×3×3 k-mesh): from 29 s (5 steps) to 3.1 min (6 steps) on 16 vCPUs, summing to 16 min.", "Together these used 9.4 vCPU-hours.", "Its runs, timed or not, include those on the perfect crystal, but not any shared ones behind its elements' energies and its competing phases."]}}